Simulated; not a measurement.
{"series": "Hf on the Zn site of amorphous InGaZn₄O₇ in a stack of amorphous HfO₂ on amorphous InGaZn₄O₇, by its depth at interface 1, amorphous InGaZn₄O₇ under amorphous HfO₂", "what_changes": "its depth, and with it the local bonds and strain, and the potential of any built-in field, which in a glass is an accident of this small cell", "about": "These values are gathered from the members' own records, and the series may have further members that aren't given here. A pair of members is compared in the methods that have both. The methods disagree on it if two put it in opposite orders, each by more than any stated margin, and it's otherwise too close to tell if one is within that margin. Signs are counted likewise. A percentage is null where the mean size is within the margin. Agreement between methods doesn't show that they're right.", "quantities": [{"quantity": "the formation energy of charge +2, in eV, with atoms exchanged with their elements and the Fermi level at the valence edge of amorphous InGaZn₄O₇", "methods_and_checks": ["Plane-wave PAW DFT, with waves that fade out about a cutoff of 510 eV and end at 561, the one k-point (¼, ¼, ¼) and 0.01 eV of Gaussian smearing. The meta-GGA r²SCAN and the screened hybrid HSE06 each relaxed all the atoms, at a fixed lattice. Each cell is a periodic stack of 200 to 350 atoms or so, and a charge's images are corrected for in a model of layered dielectrics. Each charge has the lowest form that a search found near that site with the charge kept at the defect. Where a level lies outside the stack's gap, one of its charges is only metastable, and may lie several eV over a form that gives its carrier to the bands. A layer's band edges are calculated apart, in the same functional on a k-mesh, and lined up by the potential at its inner atoms. They are the bulk material's, and lack a thin layer's confinement, though a monolayer's are those of the lone sheet. A crystal's have r²SCAN's shift from spin–orbit coupling, which nothing else has, and a glass's lie in the tails of its bands. Against 10 measured levels of dangling bonds at Si and SiC under SiO₂, HSE06 was 0.58 eV off on average (28% of the gap). That failed our check, as it did no better between like cases than predicting no change. On Si its +1/0 levels were on average 0.31 eV too low (28%), and its 0/−1 levels 0.13 eV too high (12%). On SiC those of a C adatom over a second-layer C, which may not be the measured centre, were 2.01 eV too high (62%). Against 46 measured levels of main-group defects in bulk crystals, placed in the middle of such stacks' channels, HSE06 gave a value for 43, and was 0.13 eV off on average (7% of the gap). That missed our marks, but beat predicting no change between like cases. Against 24 measured levels of transition metals placed likewise, HSE06 was 0.18 eV off on average (13% of the gap). That passed our check. Against 9 measured levels in insulators, which are less surely assigned, HSE06 gave a value for 7, and was 0.54 eV off on average (8% of the insulator's calculated gap), mostly too low. That missed our marks, but beat predicting no change between like cases. Against 36 measured valence offsets at insulators, HSE06 was 0.73 eV off on average (36% of their size), mostly too low. That missed our marks, but beat predicting no change between like cases. HSE06's isotropic hyperfine couplings were a median of 22% from 9 measured ones. That missed our marks, but beat predicting no change between like cases."], "members": [{"member": "7.0 Å into the amorphous InGaZn₄O₇ from interface 1, amorphous InGaZn₄O₇ under amorphous HfO₂ (at Zn47, which was bonded to four O)", "HSE06": -10.05, "HISS": -11.47, "r²SCAN": -8.34}, {"member": "4.1 Å into the amorphous InGaZn₄O₇ from interface 1, amorphous InGaZn₄O₇ under amorphous HfO₂ (at Zn62, which was bonded to four O)", "HSE06": -9.47, "HISS": -10.87, "r²SCAN": -7.71}, {"member": "2.1 Å into the amorphous InGaZn₄O₇ from interface 1, amorphous InGaZn₄O₇ under amorphous HfO₂ (at Zn28, which was bonded to four O)", "note": "A cell of twice the area moves HSE06's energy of charge +2 by +0.36 eV, so the values aren't converged to better than that.", "HSE06": -10.74, "HISS": -12.13, "r²SCAN": -9.06}, {"member": "1.5 Å into the amorphous InGaZn₄O₇ from interface 1, amorphous InGaZn₄O₇ under amorphous HfO₂ (at Zn24, which was bonded to four O)", "note": "In HSE06's charge +2 the stack has rebonded well beyond the defect, and an atom over 5 Å away has moved by over 1 Å. Its energy and levels include that rearrangement. In HSE06's charge +2 the atoms that have moved or rebonded reach nearly or right across the cell, so that form may need its own periodic images. ", "HSE06": -10.48, "HISS": -11.9, "r²SCAN": -8.8}, {"member": "0.2 Å into the amorphous HfO₂ from interface 1, amorphous InGaZn₄O₇ under amorphous HfO₂ (at Zn26, which was bonded to four O)", "HSE06": -10.14, "HISS": -11.46, "r²SCAN": -8.48}], "agreement": {"margin": 0.05, "all methods": {"on_each_member's_sign": {"agree": 5, "disagree": 0}, "on_each_pair's_order": {"agree": 9, "disagree": 0, "too_close_to_tell": 1}}, "HISS against HSE06": {"on_each_member's_sign": {"agree": 5, "disagree": 0}, "on_each_pair's_order": {"agree": 9, "disagree": 0, "too_close_to_tell": 1}, "mean_difference": -1.39, "mean_absolute_difference_as_percent_of_the_mean_size": 13.7, "mean_absolute_difference_in_changes_between_members_as_percent_of_their_mean_size": 7.7}, "r²SCAN against HSE06": {"on_each_member's_sign": {"agree": 5, "disagree": 0}, "on_each_pair's_order": {"agree": 10, "disagree": 0}, "mean_difference": 1.7, "mean_absolute_difference_as_percent_of_the_mean_size": 16.7, "mean_absolute_difference_in_changes_between_members_as_percent_of_their_mean_size": 7.7}}}]}